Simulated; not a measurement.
{"formula": "Y3AgSiS7", "space_group": "P6_3", "property": "electric field gradients and quadrupole couplings", "method": {"name": "r²SCAN", "program": "dft", "known_error": "In our tests on 74 crystals, 83 quadrupole couplings of various elements lay typically 10% from the measured ones, and within 25% four times in five, though small ones can be far off."}, "notes": ["The gradients are for atoms at rest. Vzz is the tensor's principal value of largest size. A coupling is the size of eQVzz/h, for the isotope's tabulated quadrupole moment Q (Stone, IAEA, INDC(NDS)-0833, 2021). A site's number counts its element's sites in the structure's order.", "The remaining notes are on the crystal's structure and ground state.", "r²SCAN puts Cu's and Ag's filled d levels too high, so such a compound's gap is typically 0.6 to 1.1 eV too narrow, and can close."], "caution": "Some of these results are doubtful; see the notes after them.", "values": {"sites": {"Ag": {"Vzz_1e21_V_per_m2": 17.2, "asymmetry": 0.0}, "Y": {"Vzz_1e21_V_per_m2": -5.07, "asymmetry": 0.43}, "Si": {"Vzz_1e21_V_per_m2": -1.08, "asymmetry": 0.0}, "S1": {"Vzz_1e21_V_per_m2": 9.45, "asymmetry": 0.0, "Vzz_axis": "along c (towards a neighbouring Si)", "isotope": "33S", "quadrupole_coupling_size_MHz": 15.9, "highest_NQR_line_MHz": 7.93}, "S2": {"Vzz_1e21_V_per_m2": 2.91, "asymmetry": 0.88, "Vzz_axis": "towards a neighbouring Ag", "isotope": "33S", "quadrupole_coupling_size_MHz": 4.88, "highest_NQR_line_MHz": 2.74}, "S3": {"Vzz_1e21_V_per_m2": 9.8, "asymmetry": 0.13, "Vzz_axis": "towards a neighbouring Si", "isotope": "33S", "quadrupole_coupling_size_MHz": 16.4, "highest_NQR_line_MHz": 8.25}}}, "structure": {"cell": {"a": 10.05, "c": 5.665}, "sites": [["Ag", "2a", 0, 0, 0], ["Y", "6c", 0.1284, 0.361, 0.431], ["Si", "2b", "1/3", "2/3", 0.8389], ["S", "2b", "1/3", "2/3", 0.2097], ["S", "6c", 0.0994, 0.2731, 0.9568], ["S", "6c", 0.1106, 0.5865, 0.689]], "relaxed_in": "r²SCAN", "starting_structure": "a guess, made by putting other elements into another crystal's structure, and relaxing or resizing it with learned potentials"}, "ground_state": {"method": "r²SCAN", "program": "dft", "energy_above_hull_meV_per_atom": 11, "magnetic_order": "none"}, "notes_on_the_results": {"notes": ["By Löwdin's projections, S1's p orbital along the axis of Vzz holds 1.36 electrons, and the two across it 1.69 each on average; S2's p orbital along the axis of Vzz holds 1.59 electrons, and the two across it 1.63 each on average; S3's p orbital along the axis of Vzz holds 1.37 electrons, and the two across it 1.66 each on average. These counts move charge from anions to cations, so they compare only between sites with like neighbours, and to about 0.03 electron. In our tests such counts followed large changes of a gradient, but not always those of about 10%.", "Where the asymmetry is near 1, Vzz's sign and axis say little."]}, "run_times": {"this_property": ["r²SCAN single point with electric field gradients (24 atoms, 112 k-points): 9 s on 16 vCPUs (AMD EPYC).", "r²SCAN single point (24 atoms, 112 k-points): 19 s on 16 vCPUs (AMD EPYC).", "Together these used 7.5 vCPU-minutes."]}}